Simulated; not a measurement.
{"material": "amorphous Al₂Hf₂O₇ on monolayer MoS₂", "family": "amorphous insulators on monolayer channels", "design": {"channel": "MoS2", "host": "Hf", "guest": "Al", "share": 0.5, "nitrogen": 0}, "what": "one periodic stack of amorphous Al₂Hf₂O₇ and monolayer MoS₂, with two interfaces", "formula": "Al22Hf22Mo12H8O81S24", "method": "A stack is periodic, with one perfect trigonal prismatic sheet of 12 formula units between the two faces of a film of the insulator. The film was melted and quenched alone by the learned potential PET-MAD, with every mass set to 25 u, and four hydrogens on each face, which extra anions balance (two H₂O in an oxide). Restraints kept it within 21 Å, the anions apart, and each hydrogen on an anion near its face. That potential, with D3's dispersion, laid the sheet on the film and set the stack's height. Then r²SCAN+rVV10 relaxed its atoms for up to about eight steps at Γ, and r²SCAN at one other k-point lined up the sheet and the film's middle by the potentials at their atoms. The insulator's edges are medians over 6 cells of the glass alone, which PET-MAD quenched and r²SCAN relaxed. They are from PBE0 with 1/ε∞ of exact exchange, in one snapshot of PET-MAD's zero-point and 300 K vibrations. The sheet is cut from the 2H crystal, as r²SCAN+rVV10 relaxes that. Its edges are the free sheet's in HSE06, each moved as spin–orbit coupling moves r²SCAN's. The code is our DFT code, but for the crystal, the spin–orbit shifts and the glass's ε∞, which are VASP's.", "check_against_measurements": {"summary": "This method failed its check, against 20 barriers for holes by photoemission on MoS₂ and WS₂ of one or more layers. A change of insulator was 1.31 eV off (root mean square), where 0.5 was allowed and predicting no change gives 1.28. The values were 1.0 eV off, and the worst, one each of TiO₂ and ZnO, 2.5 eV. Three changes of channel on silica were 0.95 eV off, against 0.57. Six conduction edges by internal photoemission were from 0.4 eV too low to 1.4 eV too high. These figures are from before hydrogen was tethered to the anions in the melt. The channel's gap, which the barrier for electrons subtracts, is unchecked, as are the density, the permittivity and the bonds.", "properties": {}}, "caveats": ["The barriers rest on the dipoles of the film's faces, which the potential and the assumed amount of hydrogen set, and the standard errors leave that out. The potential feels no long-range field, and nothing keeps a film unpolarised. So a stack's barriers are for the film's middle, between faces whose own can differ by 2 eV. An insulator that is grown on a sheet may meet it quite differently, and its screening of the sheet's gap isn't included.", "A stack has a gap if r²SCAN gives it over 0.3 eV at its one k-point. The others are averaged in, and the mean is unsound if they are the majority.", "By our own rule, a cell is partly crystallised if its cations' strongest Bragg peak is over half a perfect crystal's. Glassy ones have 0.15 to 0.4 of it, and some lie between.", "The hybrid's gaps of these glasses can miss those of real films by about 2 eV either way. Silica's is 9.9 eV against a measured 8.9 (Afanas'ev and Stesmans, 2000).", "The quick quench leaves defects in some films, such as molecules of water, or silicon with under four anions."], "against_photoemission": "This very pair wasn't compared. In the check's Al₀.₅₇Hf₀.₄₃O₁.₇₂ on multilayer MoS₂, the barrier for holes is 0.18 eV below one group's measured value. This design may miss by another amount.", "this_stack": {"electron_barrier_ev": 1.749, "hole_barrier_ev": 2.805, "r2scan_gap_at_one_k_point_ev": 2.145}, "mean_of_all_stacks": {"electron_barrier_ev": 2.344, "hole_barrier_ev": 2.21, "percent_with_a_gap": 100.0}, "partly_crystallised": false, "strongest_bragg_peak_of_the_cations": 0.271, "closest_pair_across_without_hydrogen": {"atoms": "S–O", "angstrom": 3.07}, "hydrogens_on_no_anion": 0, "oxygens_with_two_or_more_hydrogens": 1, "quench_ps": 13.8, "structure_from_learned_potential": {"lattice_angstrom": [[11.0, 0.0, 0.0], [-5.5, 9.526, 0.0], [0.0, 0.0, 25.674]], "sites_fractional": [["Mo", 0.1661, 0.6654, 0.0517], ["S", 0.8336, 0.334, 0.9923], ["S", 0.833, 0.3328, 0.1132], ["Mo", 0.3332, 0.9998, 0.0517], ["S", 0.9986, 0.6664, 0.9921], ["S", 0.0013, 0.6676, 0.1132], ["Mo", 0.1661, 0.166, 0.0529], ["S", 0.8329, 0.8324, 0.9923], ["S", 0.8338, 0.8342, 0.1132], ["Mo", 0.3324, 0.4985, 0.0528], ["S", 0.0004, 0.1666, 0.9922], ["S", 0.9993, 0.1663, 0.1132], ["Mo", 0.5009, 0.833, 0.0509], ["S", 0.1663, 0.498, 0.9919], ["S", 0.1661, 0.5001, 0.1131], ["Mo", 0.4989, 0.3326, 0.0535], ["S", 0.1653, 0.9998, 0.9919], ["S", 0.167, 0.9992, 0.1131], ["Mo", 0.6661, 0.6661, 0.0531], ["S", 0.3331, 0.3323, 0.9927], ["S", 0.332, 0.3327, 0.1137], ["Mo", 0.8336, 0.0002, 0.0524], ["S", 0.4995, 0.6637, 0.9918], ["S", 0.4988, 0.6673, 0.1129], ["Mo", 0.6666, 0.1668, 0.0523], ["S", 0.3328, 0.8329, 0.9905], ["S", 0.3349, 0.8325, 0.1102], ["Mo", 0.8328, 0.4999, 0.0531], ["S", 0.5006, 0.1683, 0.9921], ["S", 0.4994, 0.1649, 0.1131], ["Mo", 0.9999, 0.8332, 0.0526], ["S", 0.6642, 0.4986, 0.9934], ["S", 0.6663, 0.5001, 0.114], ["Mo", 0.9998, 0.3327, 0.0526], ["S", 0.6686, 0.0018, 0.9914], ["S", 0.6658, 0.9994, 0.1123], ["Al", 0.9334, 0.731, 0.7203], ["O", 0.6262, 0.5238, 0.7523], ["O", 0.9525, 0.9763, 0.6706], ["O", 0.9621, 0.3391, 0.5497], ["O", 0.6603, 0.2574, 0.726], ["Al", 0.5531, 0.8387, 0.4608], ["O", 0.0761, 0.1054, 0.7534], ["O", 0.448, 0.7881, 0.6271], ["O", 0.917, 0.5472, 0.5702], ["O", 0.2371, 0.8093, 0.6465], ["Hf", 0.3679, 0.4135, 0.509], ["Al", 0.4136, 0.9255, 0.6126], ["O", 0.886, 0.3608, 0.671], ["Al", 0.2192, 0.8014, 0.2696], ["O", 0.3812, 0.5404, 0.652], ["Al", 0.6452, 0.2011, 0.7935], ["O", 0.1326, 0.5584, 0.6243], ["O", 0.4574, 0.9167, 0.4885], ["Al", 0.8469, 0.821, 0.356], ["Hf", 0.3993, 0.9238, 0.3699], ["Hf", 0.1726, 0.039, 0.5627], ["O", 0.8154, 0.7924, 0.7391], ["Hf", 0.7223, 0.6597, 0.4791], ["O", 0.0296, 0.8823, 0.3724], ["O", 0.9792, 0.5989, 0.3728], ["Al", 0.6185, 0.3555, 0.4559], ["O", 0.5486, 0.3961, 0.2861], ["O", 0.5919, 0.7263, 0.498], ["Hf", 0.5917, 0.5355, 0.3445], ["O", 0.9957, 0.1976, 0.4251], ["O", 0.5524, 0.4699, 0.4704], ["Hf", 0.191, 0.3113, 0.3961], ["O", 0.5157, 0.73, 0.7338], ["O", 0.9363, 0.231, 0.758], ["O", 0.2606, 0.9488, 0.3094], ["O", 0.7296, 0.9858, 0.4663], ["O", 0.6887, 0.3226, 0.5999], ["O", 0.3964, 0.4686, 0.3737], ["Al", 0.0693, 0.6888, 0.6092], ["Hf", 0.1539, 0.3167, 0.7477], ["O", 0.9764, 0.0256, 0.5571], ["O", 0.7623, 0.9317, 0.8067], ["Hf", 0.862, 0.0103, 0.7386], ["O", 0.8934, 0.6535, 0.6558], ["O", 0.0494, 0.6674, 0.267], ["Hf", 0.1593, 0.51, 0.5251], ["Al", 0.54, 0.9009, 0.75], ["Hf", 0.8708, 0.8475, 0.6092], ["O", 0.8482, 0.1521, 0.6202], ["O", 0.3439, 0.364, 0.7619], ["Al", 0.1937, 0.0307, 0.3482], ["Hf", 0.8074, 0.0937, 0.3987], ["Hf", 0.6804, 0.1646, 0.6568], ["O", 0.5597, 0.2994, 0.8109], ["O", 0.9417, 0.7247, 0.4661], ["O", 0.5085, 0.4868, 0.5762], ["O", 0.5488, 0.6635, 0.3087], ["O", 0.203, 0.9827, 0.4887], ["Al", 0.8059, 0.358, 0.5452], ["O", 0.3367, 0.0704, 0.3923], ["Al", 0.3289, 0.1264, 0.4536], ["Hf", 0.925, 0.4109, 0.7448], ["O", 0.226, 0.8077, 0.4264], ["O", 0.765, 0.6695, 0.5592], ["Al", 0.2992, 0.9375, 0.7044], ["O", 0.6063, 0.0951, 0.3619], ["Al", 0.5338, 0.0815, 0.5254], ["Hf", 0.3348, 0.3396, 0.6253], ["O", 0.4982, 0.1901, 0.4815], ["O", 0.8243, 0.9654, 0.3524], ["Hf", 0.4779, 0.3047, 0.7387], ["O", 0.7926, 0.5269, 0.8887], ["Hf", 0.3075, 0.6613, 0.6823], ["O", 0.6315, 0.3717, 0.3886], ["O", 0.7244, 0.702, 0.4038], ["O", 0.8098, 0.351, 0.8121], ["Al", 0.2708, 0.8606, 0.4962], ["O", 0.67, 0.6805, 0.6504], ["O", 0.2759, 0.5048, 0.2636], ["Hf", 0.3539, 0.604, 0.3284], ["Al", 0.9624, 0.6043, 0.5036], ["O", 0.1069, 0.8709, 0.7165], ["O", 0.0499, 0.8408, 0.5894], ["O", 0.7212, 0.1911, 0.5126], ["O", 0.1529, 0.7046, 0.5319], ["O", 0.3642, 0.6117, 0.5411], ["Al", 0.009, 0.464, 0.3984], ["Al", 0.6994, 0.2821, 0.3533], ["O", 0.5793, 0.0252, 0.8], ["O", 0.2276, 0.442, 0.468], ["O", 0.74, 0.6931, 0.8428], ["O", 0.3283, 0.2424, 0.5526], ["O", 0.3186, 0.1038, 0.7278], ["O", 0.1744, 0.1747, 0.3442], ["O", 0.7714, 0.4544, 0.4931], ["Hf", 0.5307, 0.6867, 0.589], ["Al", 0.1353, 0.0427, 0.6999], ["Hf", 0.0305, 0.3412, 0.6251], ["Hf", 0.7378, 0.5002, 0.8148], ["O", 0.8532, 0.3047, 0.3828], ["Al", 0.0507, 0.7584, 0.4096], ["Al", 0.6351, 0.6713, 0.7205], ["O", 0.2998, 0.8514, 0.2101], ["O", 0.5173, 0.3737, 0.6624], ["O", 0.7781, 0.4035, 0.2983], ["O", 0.1544, 0.4694, 0.3681], ["Hf", 0.8025, 0.0699, 0.547], ["O", 0.2901, 0.2584, 0.4526], ["O", 0.196, 0.3671, 0.5735], ["O", 0.4792, 0.8046, 0.3988], ["O", 0.151, 0.2941, 0.6721], ["O", 0.141, 0.5004, 0.7359], ["O", 0.35, 0.9828, 0.5592], ["O", 0.3577, 0.8308, 0.7345], ["O", 0.3299, 0.7722, 0.3147], ["O", 0.8065, 0.6713, 0.316], ["O", 0.0275, 0.5131, 0.4653], ["O", 0.2216, 0.1172, 0.6377], ["O", 0.9083, 0.5895, 0.7621], ["Hf", 0.6999, 0.5122, 0.6156], ["O", 0.5951, 0.0377, 0.5846], ["O", 0.4662, 0.0415, 0.6662], ["Al", 0.9115, 0.5928, 0.3079], ["O", 0.7141, 0.8803, 0.5806], ["O", 0.6913, 0.0122, 0.7064], ["H", 0.49, 0.3926, 0.2577], ["H", 0.6953, 0.4004, 0.2801], ["H", 0.3986, 0.9155, 0.209], ["H", 0.1796, 0.4598, 0.2527], ["H", 0.7692, 0.7102, 0.8788], ["H", 0.7193, 0.9797, 0.8239], ["H", 0.8117, 0.4628, 0.9076], ["H", 0.7458, 0.78, 0.8279]]}, "structure_after_r2scan": {"lattice_angstrom": [[11.0, 0.0, 0.0], [-5.5, 9.526, 0.0], [0.0, 0.0, 25.674]], "sites_fractional": [["Mo", 0.1388, 0.5572, 0.05], ["S", 0.8049, 0.224, 0.989], ["S", 0.8047, 0.2238, 0.1108], ["Mo", 0.3042, 0.8898, 0.05], ["S", 0.9721, 0.557, 0.9897], ["S", 0.9717, 0.5575, 0.1107], ["Mo", 0.1379, 0.0567, 0.0499], ["S", 0.8045, 0.7252, 0.9894], ["S", 0.8049, 0.724, 0.1109], ["Mo", 0.3049, 0.3904, 0.05], ["S", 0.9713, 0.0571, 0.9892], ["S", 0.9717, 0.0574, 0.111], ["Mo", 0.4712, 0.7236, 0.0498], ["S", 0.1384, 0.3904, 0.9892], ["S", 0.1385, 0.3906, 0.1109], ["Mo", 0.4713, 0.2239, 0.0501], ["S", 0.138, 0.8904, 0.989], ["S", 0.1378, 0.89, 0.1108], ["Mo", 0.638, 0.5573, 0.05], ["S", 0.3048, 0.2237, 0.9892], ["S", 0.3045, 0.2235, 0.1109], ["Mo", 0.8047, 0.8909, 0.0503], ["S", 0.4715, 0.5569, 0.989], ["S", 0.4714, 0.5573, 0.1109], ["Mo", 0.6382, 0.0573, 0.0498], ["S", 0.3047, 0.7237, 0.989], ["S", 0.3049, 0.7235, 0.1108], ["Mo", 0.8044, 0.3903, 0.05], ["S", 0.471, 0.0571, 0.9892], ["S", 0.4716, 0.0571, 0.1104], ["Mo", 0.9714, 0.7244, 0.0498], ["S", 0.6373, 0.39, 0.9893], ["S", 0.638, 0.3907, 0.111], ["Mo", 0.9715, 0.224, 0.05], ["S", 0.6383, 0.8906, 0.9891], ["S", 0.6375, 0.8905, 0.1108], ["Al", 0.9399, 0.7598, 0.7209], ["O", 0.6333, 0.5517, 0.7525], ["O", 0.9576, 0.0033, 0.6718], ["O", 0.9705, 0.3699, 0.5509], ["O", 0.6702, 0.2875, 0.7268], ["Al", 0.5581, 0.866, 0.4602], ["O", 0.0828, 0.1345, 0.754], ["O", 0.4551, 0.8167, 0.6278], ["O", 0.9237, 0.5771, 0.5712], ["O", 0.2443, 0.8385, 0.6465], ["Hf", 0.3756, 0.4426, 0.51], ["Al", 0.4208, 0.954, 0.613], ["O", 0.8922, 0.3886, 0.6707], ["Al", 0.2316, 0.8349, 0.2683], ["O", 0.3869, 0.5681, 0.6527], ["Al", 0.6521, 0.2304, 0.7949], ["O", 0.1396, 0.587, 0.6247], ["O", 0.4644, 0.9464, 0.4878], ["Al", 0.8534, 0.8505, 0.3558], ["Hf", 0.4044, 0.9559, 0.3697], ["Hf", 0.1778, 0.0677, 0.563], ["O", 0.822, 0.82, 0.7403], ["Hf", 0.7295, 0.6892, 0.4797], ["O", 0.0366, 0.9134, 0.3732], ["O", 0.9869, 0.6297, 0.3736], ["Al", 0.627, 0.3848, 0.4571], ["O", 0.5553, 0.4265, 0.2868], ["O", 0.5982, 0.7551, 0.498], ["Hf", 0.601, 0.5648, 0.3456], ["O", 0.0065, 0.2258, 0.4263], ["O", 0.5617, 0.4989, 0.4724], ["Hf", 0.2018, 0.3446, 0.3965], ["O", 0.5235, 0.7587, 0.7343], ["O", 0.9408, 0.2579, 0.7582], ["O", 0.2669, 0.9787, 0.3101], ["O", 0.7351, 0.0128, 0.4661], ["O", 0.6952, 0.3495, 0.6002], ["O", 0.4099, 0.502, 0.3771], ["Al", 0.0803, 0.719, 0.6079], ["Hf", 0.16, 0.3452, 0.7488], ["O", 0.9821, 0.0533, 0.558], ["O", 0.7639, 0.9551, 0.8067], ["Hf", 0.8687, 0.0386, 0.7395], ["O", 0.8964, 0.6843, 0.6565], ["O", 0.0618, 0.6991, 0.2681], ["Hf", 0.1667, 0.5392, 0.5259], ["Al", 0.5471, 0.9291, 0.7504], ["Hf", 0.8768, 0.8731, 0.6105], ["O", 0.8553, 0.18, 0.6202], ["O", 0.3498, 0.3911, 0.7617], ["Al", 0.2001, 0.0621, 0.3483], ["Hf", 0.8188, 0.1251, 0.3998], ["Hf", 0.6878, 0.192, 0.6569], ["O", 0.5664, 0.3285, 0.8115], ["O", 0.9497, 0.755, 0.4673], ["O", 0.5142, 0.5144, 0.5774], ["O", 0.5646, 0.7003, 0.3129], ["O", 0.2103, 0.0133, 0.4891], ["Al", 0.8139, 0.3864, 0.546], ["O", 0.3434, 0.1019, 0.3926], ["Al", 0.3362, 0.1571, 0.4541], ["Hf", 0.9286, 0.437, 0.7447], ["O", 0.2326, 0.8385, 0.4268], ["O", 0.7694, 0.6972, 0.5599], ["Al", 0.3057, 0.9662, 0.7047], ["O", 0.6136, 0.1251, 0.3638], ["Al", 0.5417, 0.1103, 0.5255], ["Hf", 0.3411, 0.3671, 0.6262], ["O", 0.5051, 0.2192, 0.4821], ["O", 0.8311, 0.9951, 0.3532], ["Hf", 0.4851, 0.3331, 0.7395], ["O", 0.8105, 0.5649, 0.8879], ["Hf", 0.3137, 0.6895, 0.6826], ["O", 0.6419, 0.4027, 0.39], ["O", 0.7342, 0.7315, 0.4044], ["O", 0.8167, 0.3802, 0.8127], ["Al", 0.2778, 0.8907, 0.4965], ["O", 0.6753, 0.708, 0.6512], ["O", 0.295, 0.5427, 0.2701], ["Hf", 0.3729, 0.647, 0.3348], ["Al", 0.9685, 0.6332, 0.5045], ["O", 0.1137, 0.8994, 0.7167], ["O", 0.0566, 0.869, 0.5898], ["O", 0.7296, 0.2193, 0.5135], ["O", 0.1605, 0.7354, 0.5332], ["O", 0.3714, 0.6403, 0.5417], ["Al", 0.0186, 0.4966, 0.3995], ["Al", 0.709, 0.3123, 0.3547], ["O", 0.5847, 0.0541, 0.7997], ["O", 0.2344, 0.4705, 0.4693], ["O", 0.7359, 0.7157, 0.8441], ["O", 0.3338, 0.27, 0.5533], ["O", 0.3252, 0.1324, 0.7281], ["O", 0.1842, 0.208, 0.3442], ["O", 0.7799, 0.4826, 0.4941], ["Hf", 0.5369, 0.7145, 0.5898], ["Al", 0.1414, 0.0716, 0.7006], ["Hf", 0.038, 0.369, 0.6257], ["Hf", 0.7455, 0.5295, 0.8152], ["O", 0.8635, 0.3358, 0.3841], ["Al", 0.0571, 0.7892, 0.4103], ["Al", 0.6426, 0.6998, 0.7212], ["O", 0.3062, 0.8877, 0.2077], ["O", 0.5242, 0.4006, 0.6631], ["O", 0.7869, 0.4338, 0.2997], ["O", 0.1663, 0.5042, 0.3707], ["Hf", 0.8083, 0.095, 0.5475], ["O", 0.2995, 0.2899, 0.4529], ["O", 0.2044, 0.397, 0.5746], ["O", 0.4766, 0.8251, 0.399], ["O", 0.1578, 0.3217, 0.6732], ["O", 0.1454, 0.5275, 0.7356], ["O", 0.3574, 0.0111, 0.5594], ["O", 0.3647, 0.8593, 0.7346], ["O", 0.3453, 0.81, 0.3131], ["O", 0.8166, 0.7017, 0.316], ["O", 0.0358, 0.544, 0.4663], ["O", 0.2263, 0.1446, 0.6383], ["O", 0.9139, 0.6169, 0.7621], ["Hf", 0.7062, 0.5397, 0.6161], ["O", 0.6015, 0.0642, 0.5848], ["O", 0.4735, 0.0703, 0.6666], ["Al", 0.9219, 0.624, 0.3082], ["O", 0.7207, 0.9076, 0.5819], ["O", 0.6982, 0.0401, 0.7066], ["H", 0.4915, 0.4172, 0.2593], ["H", 0.7051, 0.4295, 0.2806], ["H", 0.4056, 0.9498, 0.2055], ["H", 0.1997, 0.4963, 0.258], ["H", 0.7714, 0.7363, 0.8795], ["H", 0.7252, 0.0048, 0.8254], ["H", 0.8524, 0.5172, 0.9051], ["H", 0.741, 0.8018, 0.8288]]}, "definitions": "The barrier for holes is the channel's valence edge less the insulator's, and that for electrons is the insulator's conduction edge less the channel's. By our own rule, the glass's valence edge passes over one filled level for every 20 anions, which in oxides usually puts it 0.2 to 0.7 eV under the highest, and with nitrogen can put it further. Its conduction edge passes over up to as many empty levels that are spread over fewer than ten atoms.", "run_times": ["r²SCAN and HSE06 on the channel in our DFT code, 2 runs (3 to 12 atoms): 8 to 30 s each on 16 vCPUs (AMD EPYC, Intel Xeon).", "melt, quench and vibrations of the glass with PET-MAD, 6 runs (110 atoms): 1,183 to 3,055 s each on 4 vCPUs (AMD EPYC, Intel Xeon).", "r²SCAN relaxation of the glass in our DFT code, 6 runs (110 atoms): 103 to 421 s each on 16 vCPUs (AMD EPYC, Intel Xeon).", "levels of the glass in our DFT code, once with HSE06 and twice with dielectric-dependent PBE0, 6 runs (110 atoms): 289 to 497 s each on 16 vCPUs (AMD EPYC).", "melt and quench of the film with PET-MAD, 16 runs (133 atoms): 1,150 to 2,644 s each on 4 vCPUs (AMD EPYC, Intel Xeon).", "relaxation of the sheet on the film with PET-MAD and D3, 16 runs (169 atoms): 269 to 745 s each on 4 vCPUs (AMD EPYC, Intel Xeon).", "r²SCAN+rVV10 relaxation of the stack in our DFT code, 16 runs (169 atoms): 70 to 185 s each on 16 vCPUs (AMD EPYC, Intel Xeon)."]}